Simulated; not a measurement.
{"fragment": "CH3NC(CH2)NCH3", "formula": "C4H8N2", "face": "θ-CuAl₂(101)", "about": "Part of a network of reactions for the thermal atomic layer deposition of CuAl2 on itself. The slab was cut from the crystal at rev-vdW-DF2's lattice (a = 6.044, c = 4.870 Å), and is 6.3 Å thick, with its lowest 42% of atoms held and Al and Cu outermost. In rev-vdW-DF2 its surface energy is 20% above that of the lowest face that was tried, (001), at chemical potentials midway between those of the film's equilibria with its two neighbouring solids. In rev-vdW-DF2's tests of this slab with Cl, CO and an adatom, a finer k-mesh than the energies' moved an energy of adsorption by up to 0.03 eV (2.5%), a wider cell (where the site was the same) by 0.01 eV (1.1%), and more held layers by 0.11 eV (10.4%), where the percentages are of those energies' mean size. By rev-vdW-DF2's static energies this ending would take up more Al even at the film's Al-poor limit, so a lone fragment here binds to a face that would probably be partly covered. The film is taken to be this form of the crystal, though it may grow in another, or be amorphous.", "method": "Plane-wave PAW DFT. rev-vdW-DF2 made the structures and vibrations, from starts that learned potentials proposed, and r²SCAN+rVV10, optB88-vdW and RPBE are single points on those structures. optB88-vdW is close kin to rev-vdW-DF2, so their agreement shows little, and RPBE has no dispersion, so it binds large fragments too weakly. A star marks what is adsorbed. Each fragment is alone in its cell on a clean face, where a film that grows is crowded and rough. Energies are electronic, with no zero-point energy unless they say so. The slab is Al48Cu24, with its lowest 30 atoms held, in a cell of 1.41 nm² by 22.5 Å, with a dipole correction. Its k-mesh is 2×2 shifted for structures and 3×3 shifted for energies, which are extrapolated from a Gaussian smearing of 0.2 eV. Each energy had a search for lower electronic states. rev-vdW-DF2's also tested for a magnet, and the other methods have spin only where it found one. Free molecules and solids were relaxed in rev-vdW-DF2 too, in cells and meshes of their own, and each method has one cutoff for them and the slab. Atoms count as bonded within 1.22 times the sum of their covalent radii plus 0.1 Å, and hollows of different stacking aren't told apart. Wavenumbers are with the slab held still, so by the reduced mass the stretch of a bond to one of its atoms is too low, by up to about half where that atom is much the lighter.", "search": "The learned potential PET-MAD relaxed 112 starts, which were made by docking it at random sites. It then tried 96 changes to the lowest. Another learned potential relaxed 144 more starts. DFT relaxed 5 of the proposed structures.", "known_errors": ["Against 9 binding energies of H, O and small molecules on Ru, Rh and Ir, derived from measurements, the mean absolute error was 0.33 eV (29% of the mean size) in rev-vdW-DF2, 0.49 (43%) in r²SCAN+rVV10, 0.33 (29%) in optB88-vdW and 0.29 (25%) in RPBE. In rev-vdW-DF2, all of them were too strong. RPBE's error is mostly that of NH₃ and two alkanes, which it binds too weakly or not at all. In rev-vdW-DF2, 7 differences between them of over 0.2 eV (0.61 on average) were 25% off, and 100% had the right sign. So rev-vdW-DF2 missed our pass mark (0.2 eV and 25%, with differences under 50% off and 85% right in sign). Trends between faces are barely tested. No measured case had a halogen, a precursor or a large ligand, or was on Mo or a compound.", "A random 75 early fragments were searched again, about three times as hard and from another seed. In rev-vdW-DF2 that found a state over 0.1 eV lower (3% of a mean formation energy) in 6 of them, by at most 0.8 eV. The larger ones among them had had about 50 to 65 starts on PET-MAD, where later ones have 112."], "first_starts_that_became_something_else_on_PET-MAD": {"cyclo[C(NCH3)CH2N(CH3)]*": 1}, "formation_energy_eV": {"reaction": "4 CH4(g) + 2 NH3(g) → CH3NC(CH2)NCH3* + 7 H2(g)", "rev-vdW-DF2": 3.63, "r²SCAN+rVV10": 4.26, "optB88-vdW": 3.42, "RPBE": 5.66, "range": "2.24 eV, 53% of their mean size (0.84 eV without RPBE)", "signs": "agree"}, "in_rev-vdW-DF2": {"bonded": "C to 1 Al; N to 2 Al; N to 1 Al and 1 Cu", "bonds_to_the_slab_Å": {"C4–Al(s)": [2.5], "N5–Al(s)": [2.03, 2.09], "N10–Al(s)": [1.96], "N10–Cu(s)": [2.09]}, "own_bonds_Å": {"C1–C4": 1.35, "C4–N5": 1.44, "N5–C6": 1.47, "C4–N10": 1.41, "N10–C11": 1.46}, "bader_charge_e": -1.58, "bader_charges_e": {"C1": -0.06, "C4": 0.59, "N5": -1.49, "C6": 0.31, "N10": -1.33, "C11": 0.33}, "work_function_eV": {"clean": 4.6, "with_it": 4.27}, "d_band_centre_of_the_bonded_atoms_when_clean_eV": -3.3, "largest_move_of_a_slab_atom_Å": 0.56, "wavenumbers_cm-1": "77 96 114 140 199 224 240 245 280 307 347 363 535 578 663 676 745 833 888 1022 1100 1104 1125 1141 1149 1247 1364 1389 1401 1414 1416 1438 1443 1609 2895 2908 2956 2971 2977 2984 3097 3180", "poses_and_their_eV_above_it_on_the_structures_mesh": [["C to 1 Al; N to 2 Al; N to 1 Al and 1 Cu", 0.0], ["C to 1 Al; N to 1 Al; N to 1 Al and 1 Cu", 0.01], ["C to 1 Al; N to 1 Al and 1 Cu; N to 1 Al", 0.1], ["N to 1 Al and 1 Cu; N to 1 Al", 0.28], ["C to 1 Cu; N to 1 Al and 1 Cu; N to 1 Al", 0.28]], "structure_Å": "C1 0.00 0.00 3.37; H2 0.83 0.44 3.91; H3 -0.54 -0.81 3.85; C4 -0.35 0.43 2.14; N5 0.25 1.52 1.41; C6 0.80 2.55 2.30; H7 1.09 3.43 1.70; H8 0.05 2.86 3.05; H9 1.70 2.20 2.82; N10 -1.42 -0.02 1.35; C11 -2.40 -0.86 2.02; H12 -1.98 -1.84 2.30; H13 -2.79 -0.37 2.92; H14 -3.25 -1.03 1.33; Al(s) -1.49 1.60 0.25; Al(s) 1.35 0.98 -0.21; Cu(s) -0.54 -0.92 -0.32"}, "run_times": ["a search for a fragment's poses with the learned potential PET-MAD (86 atoms): 649 s on 16 vCPUs (Intel Xeon).", "relaxations with a learned potential, and not DFT (86 atoms): 18 s on one shared H100.", "rev-vdW-DF2 relaxation of a slab, 6 runs (72 to 86 atoms): 53 to 179 s each on 16 vCPUs (AMD EPYC, Intel Xeon).", "rev-vdW-DF2 single point on a slab, with a search for lower electronic states, 4 runs (72 to 86 atoms): 18 to 480 s each on 16 vCPUs (AMD EPYC, Intel Xeon).", "r²SCAN+rVV10 single point on a slab, with a search for lower electronic states, 2 runs (72 to 86 atoms): 152 to 222 s each on 16 vCPUs (Intel Xeon).", "optB88-vdW single point on a slab, with a search for lower electronic states, 2 runs (72 to 86 atoms): 28 to 47 s each on 16 vCPUs (AMD EPYC).", "RPBE single point on a slab, with a search for lower electronic states, 2 runs (72 to 86 atoms): 21 to 110 s each on 16 vCPUs (AMD EPYC, Intel Xeon).", "rev-vdW-DF2 force constants of an adsorbate by finite differences in the DFT code, 3 runs (86 atoms): 399 to 777 s each on 16 vCPUs (AMD EPYC, Intel Xeon)."]}